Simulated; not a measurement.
{"material": "ErPt₃ on GaN(000-1)", "family": "contacts to nitride semiconductors", "design": {"semiconductor": "GaN", "face": "(000-1)", "contact": "ErPt3"}, "name": "ErPt₃ on GaN(000-1)", "semiconductor": "GaN", "semiconductor_face": "(000-1)", "contact": "ErPt3", "contact_structure": "relaxed from COD 1524324", "contact_space_group": "Pm-3m", "spin": "none, so any magnetic order is left out", "terminating_element": null, "segregated_element": null, "method": "Periodic cells of alternating semiconductor and contact, each with two interfaces and its own orientation of the contact, which takes the strain. The learned potential PET-MAD chose each cell's endings and arrangement. Our DFT code then relaxed all but the semiconductor's middle in r²SCAN (PAW, 480 eV). A barrier joins r²SCAN's Fermi level to the bulk's HSE06 band edges through the electrostatic potential in that middle, with spin–orbit coupling in the valence edge. It is the named face's, and the interface energy is the mean of that face's and the opposite one's. The interface energy is against the bulk semiconductor and the strained contact, whose strain energy is the learned potential's, at the chemical potentials given, which are in the middle of any range that is left free, and against the pure element for any added atoms. That with no reservoir has each cell at the potentials that favour it least, of those that the two crystals allow. A relaxation has settled once its forces are under 0.12 eV/Å and the next step promises under 0.03 eV, or once they are under 0.35 eV/Å and two steps have gained under 0.03 eV.", "check_against_measurements": {"summary": "This method failed its comparison with measurements on such contacts. Against published electron barriers of 13 contacts on GaN and AlN, it was 1.16 eV off (root mean square), though studies of n-type and p-type layers differ by more than that among themselves. Within one study, the difference between two contacts was 1.00 eV off, which is worse than the 0.42 eV of predicting none. AlGaN₂, BN, most compounds and interface energies are unchecked. That comparison came before the search was made to favour stoichiometric faces, and a rerun of most of its cases was still worse than predicting none. The calculated gaps of GaN and AlN are 3.15 and 5.61 eV, against a measured 3.43 (Liu et al., MRS Proceedings) and 6.02 (Physical Review B 82, 075208, 2010). So these values are this method's, and aren't known to be a real contact's.", "properties": {}}, "known_limit": "Where our DFT code holds a lanthanide's 4f shell in the core, it uses pslibrary's PAW files with an added f projector. That projector was set by agreement with VASP, so a repeat in VASP isn't wholly independent.", "notes": ["with one cell, the barrier is that of the arrangement found, and another search could give a different one", "on this polar face the barrier is rough, as the potential's slope in the semiconductor's middle is followed in a straight line to the face", "the 4f electrons of Er are held in the core, as for a trivalent atom", "every interface is clean and at 0 K; the search lets the outer 3 to 4 Å of each crystal mix, which for a reactive metal can take up most or all of the contact, as that may be only 11 Å thick", "the search is short and can miss the lowest arrangement, and the barriers have no image lowering or band bending", "the k-mesh is shifted to leave out the zone's centre, so states at a band's very edge aren't sampled; a negative barrier means that the Fermi level lies in the band, and its size is rough", "VASP supplied the band edges' small steps from the k-mesh to the true extrema, and the spin–orbit shift", "the learned potential was given Y in place of Er", "in choosing the cells, any more or less N than a stoichiometric face has was priced at whichever end of the semiconductor's range of chemical potentials favours it least", "the search could add or remove outer atoms, so the element that meets the contact needn't be the one that usually ends this face"], "electron_barrier_eV": 1.99, "hole_barrier_eV": 1.17, "hse06_band_gap_eV": 3.15, "interface_energy_J_per_m2": 1.0, "interface_energy_with_no_reservoir_J_per_m2": 1.7, "values_are": "means over the cells", "cells_without_a_result": 0, "barrier_standard_error_eV": 0.27, "barrier_standard_error_is": "from the 0.27 eV by which such a contact's cells usually scatter", "chemical_potentials_against_the_elements_eV": {"Ga": -0.65, "N": -0.65, "Er": -2.31, "Pt": -0.77}, "cells": [{"contact_face": "(111)", "contact_strains_percent": [-4.0, -4.0], "area_angstrom2": 26.4, "formula": "Er6Ga27N27Pt15", "electron_barrier_eV": 1.99, "hole_barrier_eV": 1.17, "interface_energy_J_per_m2": 1.0, "rough_electron_barrier_at_the_opposite_face_eV": 1.35, "k_mesh": [6, 6, 1], "largest_force_eV_per_angstrom": 0.043, "relaxation_settled": true, "thickest_mixed_layer_angstrom": 0.0, "contact_atoms": 21, "contact_atoms_over_3.6_angstrom_from_the_semiconductors": 16, "structure_from_the_learned_potential": {"lattice_angstrom": [[4.783, 2.761, 0.0], [-4.783, 2.761, 0.0], [-1.573, 0.923, 37.755]], "species": ["Er", "Pt", "Pt", "Pt", "Pt", "Pt", "Pt", "Er", "Ga", "Ga", "Ga", "N", "N", "N", "Ga", "Ga", "Ga", "N", "N", "N", "Ga", "Ga", "Ga", "N", "N", "N", "Ga", "Ga", "Ga", "N", "N", "N", "Ga", "Ga", "Ga", "N", "N", "N", "Ga", "Ga", "Ga", "N", "N", "N", "Ga", "Ga", "Ga", "N", "N", "N", "Ga", "Ga", "Ga", "N", "N", "N", "Ga", "Ga", "Ga", "N", "N", "N", "Er", "Er", "Pt", "Pt", "Pt", "Pt", "Pt", "Er", "Pt", "Pt", "Pt", "Er", "Pt"], "cartesian_positions_angstrom": [[-3.192, 3.679, -15.579], [-0.792, 2.296, -15.679], [3.977, 2.293, -15.678], [1.591, 3.689, -15.678], [-1.563, 3.661, -13.103], [0.762, 5.036, -13.106], [0.79, 2.336, -13.104], [3.184, 3.677, -13.227], [-4.688, 2.723, -10.714], [1.52, 2.694, -10.716], [-1.608, 2.854, -10.713], [3.19, 3.676, -10.249], [0.002, 3.677, -9.995], [1.596, 0.916, -9.958], [0.001, 3.678, -8.065], [1.595, 0.917, -8.044], [3.188, 3.679, -8.163], [1.612, 2.772, -7.465], [-1.591, 2.735, -7.465], [4.76, 2.766, -7.466], [-1.591, 2.751, -5.505], [-0.01, 0.003, -5.505], [1.603, 2.766, -5.505], [-3.189, 3.679, -4.883], [3.188, 3.681, -4.863], [0.001, 3.68, -4.88], [-3.188, 3.682, -2.917], [3.188, 3.682, -2.917], [0.0, 3.682, -2.917], [-1.594, 2.761, -2.277], [0.0, 0.0, -2.277], [1.594, 2.761, -2.277], [-1.594, 2.761, -0.32], [0.0, 0.0, -0.32], [1.594, 2.761, -0.32], [-3.188, 3.682, 0.32], [3.188, 3.682, 0.32], [0.0, 3.682, 0.32], [-3.188, 3.682, 2.277], [3.188, 3.682, 2.277], [0.0, 3.682, 2.277], [-1.594, 2.761, 2.917], [0.0, 0.0, 2.917], [1.594, 2.761, 2.917], [-1.594, 2.764, 4.869], [0.001, 0.003, 4.869], [1.595, 2.765, 4.869], [-3.187, 3.685, 5.506], [3.189, 3.682, 5.506], [-0.001, 3.685, 5.506], [3.189, 3.678, 7.46], [-0.006, 3.689, 7.46], [-3.182, 3.69, 7.46], [1.584, 2.772, 8.089], [-1.596, 2.753, 8.089], [-4.771, 2.77, 8.088], [-4.707, 2.806, 10.045], [1.524, 2.812, 10.045], [-1.598, 2.682, 10.046], [-0.061, 3.708, 10.727], [1.644, 0.969, 10.728], [3.201, 3.622, 10.727], [-1.59, 4.607, 12.217], [0.014, 1.842, 14.268], [0.031, 4.606, 14.742], [2.401, 3.23, 14.743], [-2.377, 3.214, 14.744], [-0.77, 0.482, 17.114], [1.591, 1.842, 17.118], [-3.172, 1.843, 17.231], [-0.767, 3.205, 17.116], [0.812, 3.216, 19.652], [-1.566, 1.843, 19.65], [-1.577, 4.603, 19.56], [-3.971, 3.23, 19.652]]}, "structure_relaxed_in_r2scan": {"lattice_angstrom": [[4.783, 2.761, 0.0], [-4.783, 2.761, 0.0], [-1.564, 0.92, 37.555]], "species": ["Er", "Pt", "Pt", "Pt", "Pt", "Pt", "Pt", "Er", "Ga", "Ga", "Ga", "N", "N", "N", "Ga", "Ga", "Ga", "N", "N", "N", "Ga", "Ga", "Ga", "N", "N", "N", "Ga", "Ga", "Ga", "N", "N", "N", "Ga", "Ga", "Ga", "N", "N", "N", "Ga", "Ga", "Ga", "N", "N", "N", "Ga", "Ga", "Ga", "N", "N", "N", "Ga", "Ga", "Ga", "N", "N", "N", "Ga", "Ga", "Ga", "N", "N", "N", "Er", "Er", "Pt", "Pt", "Pt", "Pt", "Pt", "Er", "Pt", "Pt", "Pt", "Er", "Pt"], "cartesian_positions_angstrom": [[-3.189, 3.684, -15.551], [-0.79, 2.298, -15.643], [3.975, 2.297, -15.641], [1.59, 3.694, -15.646], [-1.568, 3.658, -13.129], [0.767, 5.054, -13.13], [0.804, 2.336, -13.128], [3.187, 3.68, -13.227], [-4.695, 2.721, -10.729], [1.518, 2.701, -10.728], [-1.606, 2.854, -10.73], [3.188, 3.68, -10.237], [-0.0, 3.679, -9.997], [1.594, 0.918, -9.973], [-0.0, 3.68, -8.068], [1.594, 0.918, -8.057], [3.188, 3.68, -8.17], [1.612, 2.773, -7.467], [-1.592, 2.737, -7.466], [4.762, 2.769, -7.466], [-1.593, 2.75, -5.508], [-0.01, 0.004, -5.508], [1.603, 2.767, -5.508], [-3.189, 3.681, -4.882], [3.188, 3.681, -4.864], [0.0, 3.681, -4.88], [-3.188, 3.682, -2.917], [3.188, 3.682, -2.917], [0.0, 3.682, -2.917], [-1.594, 2.761, -2.277], [0.0, 0.0, -2.277], [1.594, 2.761, -2.277], [-1.594, 2.761, -0.32], [0.0, 0.0, -0.32], [1.594, 2.761, -0.32], [-3.188, 3.682, 0.32], [3.188, 3.682, 0.32], [0.0, 3.682, 0.32], [-3.188, 3.682, 2.277], [3.188, 3.682, 2.277], [0.0, 3.682, 2.277], [-1.594, 2.761, 2.917], [0.0, 0.0, 2.917], [1.594, 2.761, 2.917], [-1.593, 2.762, 4.875], [0.002, 0.002, 4.875], [1.594, 2.763, 4.875], [-3.185, 3.684, 5.511], [3.19, 3.681, 5.511], [-0.001, 3.684, 5.511], [3.191, 3.676, 7.47], [-0.005, 3.687, 7.469], [-3.18, 3.688, 7.469], [1.586, 2.771, 8.101], [-1.594, 2.75, 8.102], [-4.768, 2.769, 8.101], [-4.701, 2.806, 10.058], [1.522, 2.812, 10.058], [-1.595, 2.675, 10.058], [-0.061, 3.71, 10.742], [1.652, 0.966, 10.742], [3.201, 3.616, 10.742], [-1.591, 4.606, 12.178], [0.002, 1.845, 14.428], [0.038, 4.61, 14.673], [2.379, 3.246, 14.673], [-2.398, 3.2, 14.672], [-0.783, 0.473, 17.046], [1.594, 1.841, 17.048], [-3.175, 1.844, 17.112], [-0.78, 3.216, 17.043], [0.819, 3.222, 19.5], [-1.564, 1.842, 19.5], [-1.571, 4.604, 19.472], [-3.962, 3.228, 19.502]]}}], "notes_on_the_results": {"notes": ["the search could add or remove atoms at the chemical potentials given, as if from a reservoir, and the interface energy includes what that gained; had the two crystals been their only source, with pure elements left over, the same cells would give 1.70 J/m², or less if those elements reacted in turn"]}, "run_times": ["structure search with the learned potential PET-MAD (75 atoms): 402 s on 16 vCPUs (Intel Xeon).", "r²SCAN relaxation in our DFT code (75 atoms): 134 s on 16 vCPUs (Intel Xeon).", "r²SCAN single point in our DFT code (75 atoms): 376 s on 16 vCPUs (Intel Xeon)."]}